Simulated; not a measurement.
{"step": "Al(N(CH3)2)2(CH3)* → Al(N(CH3)2)2* + CH3*", "face": "γ-TiAl(110)", "about": "Part of a network of reactions for the thermal atomic layer deposition of TiAl on itself. The slab was cut from the crystal at rev-vdW-DF2's lattice (a = 2.808, c = 4.064 Å), and is 8.4 Å thick, with its lowest 57% of atoms held and Al outermost. Its indices are those of the usual four-atom cell, whose a is √2 times that one. In rev-vdW-DF2 it had the lowest surface energy, by only 1 to 3%, of 8 endings of 5 low-index faces that aren't polar, each in its smallest cell, at chemical potentials midway between those of the film's equilibria with its two neighbouring solids. In rev-vdW-DF2's tests of this slab with Cl, CO and an adatom, a finer k-mesh than the energies' moved an energy of adsorption by up to 0.02 eV (1.3%), a wider cell (where the site was the same) by 0.02 eV (1.4%), and more held layers by 0.09 eV (6.0%), where the percentages are of those energies' mean size. The film is taken to be this form of the crystal, though it may grow in another, or be amorphous. The clean slab has no moment in rev-vdW-DF2, but r²SCAN+rVV10 has a magnetic state that is 5 meV an atom lower, which isn't used.", "method": "Plane-wave PAW DFT in our DFT code. rev-vdW-DF2 made the structures and vibrations, from starts that learned potentials proposed, and r²SCAN+rVV10, optB88-vdW and RPBE are single points on those structures. optB88-vdW is close kin to rev-vdW-DF2, so their agreement shows little, and RPBE has no dispersion, so it binds large fragments too weakly. A star marks what is adsorbed. Each fragment is alone in its cell on a clean face, where a film that grows is crowded and rough. Energies are electronic, with no zero-point energy unless they say so. The slab is Al48Ti36, with its lowest 48 atoms held, in a cell of 1.37 nm² by 25 Å, with a dipole correction. Its k-mesh is 2×2 shifted for structures and 3×3 for energies, which are extrapolated from a Gaussian smearing of 0.2 eV. Each energy had a search for lower electronic states. rev-vdW-DF2's also tested for a magnet, and the other methods have spin only where it found one. Wavenumbers are with the slab held still, so by the reduced mass the stretch of a bond to one of its atoms is too low, by up to about half where that atom is much the lighter. Reactants and products are each at their lowest found, and apart, from runs that aren't among those timed here. Free molecules and solids were relaxed in rev-vdW-DF2 too, in cells and meshes of their own, and each method has one cutoff for them and the slab. Atoms count as bonded within 1.22 times the sum of their covalent radii plus 0.1 Å, and hollows of different stacking aren't told apart.", "search": "The learned potential PET-MAD began 18 scans and 40 guesses with the bonds half made, and refined the lowest, which it also tried at 24 other places. Another learned potential climbed from 32 copies of the lowest tops. DFT tried 2 of the lowest paths, and a lower one may exist. Moves between sites and conformers are taken to be faster than the step. One calculator jumped between all these structures, which is the likely cause of any warning on its trajectory's energy.", "known_errors": ["Against 15 barriers of small molecules on Ru, Rh, Ir and NiAl, derived from measurements (three are those of functionals that match molecular beams, one of them RPBE), the mean absolute error was 0.41 eV (46% of the mean size) in rev-vdW-DF2, 0.50 (55%) in r²SCAN+rVV10, 0.35 (39%) in optB88-vdW and 0.16 (18%) in RPBE. On average rev-vdW-DF2 put the 7 from the gas 0.56 eV (77%) too low, the 5 splittings on the surface 0.29 eV (31%) too low and the 3 recombinations 0.28 eV (22%) too high. In rev-vdW-DF2, 29 differences between them of over 0.2 eV (0.87 on average) were 58% off, and 86% had the right sign. So rev-vdW-DF2 missed our pass mark (0.2 eV and 25%, with differences under 50% off and 85% right in sign). RPBE met it. Trends between faces are barely tested. No measured case had a halogen, a precursor or a large ligand, or was on Mo or a silicide.", "In all 26 whole reactions that were checked against tabulated enthalpies (of metal halides, carbonyls and RuO₄), all four methods put the way from the gaseous precursor to the film too far uphill, by a mean 1.6 to 1.9 eV a molecule (47% to 57% of the mean size). Their spread doesn't show this error, and how it's shared among the steps is unknown.", "A random 162 steps were searched again on PET-MAD alone, about three times as hard and from another seed. In rev-vdW-DF2 its top was over 0.1 eV lower (about 14% of a typical barrier) in 24, and that much higher in 11. Only 10 of the lower ones were converged saddles that lead to the products, and those were at most 0.5 eV lower.", "As a test of the program alone, VASP made r²SCAN+rVV10 single points on the same structures for 1099 steps of smaller fragments without spin. Its barriers differed from our DFT code's by a mean 0.004 eV (0.6% of their mean size), and by at most 0.03."], "outcome": "The top is a saddle that was converged on DFT's forces, with a negative curvature along its mode. DFT relaxations from its two sides gave the structures before and after it. Those could stop at 0.05 eV/Å, so either may be a shelf and no true minimum.", "top_above_the_reactants_eV": {"rev-vdW-DF2": 0.74, "r²SCAN+rVV10": 0.78, "optB88-vdW": 0.8, "RPBE": 0.76, "range": "0.06 eV, 8% of their mean size (0.06 eV without RPBE)"}, "top_above_the_free_molecule_eV": {"rev-vdW-DF2": -1.91, "r²SCAN+rVV10": -2.09, "optB88-vdW": -1.89, "RPBE": -0.46, "range": "1.63 eV, 103% of their mean size (0.20 eV without RPBE)", "signs": "agree"}, "reaction_energy_eV": {"rev-vdW-DF2": 0.34, "r²SCAN+rVV10": 0.41, "optB88-vdW": 0.36, "RPBE": 0.12, "range": "0.29 eV, 94% of their mean size (0.07 eV without RPBE)", "signs": "agree"}, "rates": {"about": "By transition-state theory, at kT/h over the highest in free energy of the top and the two sides, with no tunnelling, diffusion or count of equivalent paths. Where two fragments meet, a constant is per site, and is to be multiplied by both coverages. The adsorbate's atoms vibrate harmonically on a rigid slab, with imaginary modes and those under 50 cm⁻¹ raised to that, which understates the entropy of what is loosely bound.", "°C": [200, 300, 400], "forward": {"rev-vdW-DF2_zero_point_change_to_the_top_eV": -0.06, "rev-vdW-DF2_prefactor_over_the_top_at_300_°C_per_s": "7.7e+12", "log10_rate_constant_per_s": {"rev-vdW-DF2": [5.5, 6.9, 7.8], "r²SCAN+rVV10": [5.1, 6.5, 7.5], "optB88-vdW": [4.9, 6.4, 7.4], "RPBE": [5.4, 6.7, 7.7], "range": [0.6, 0.5, 0.4], "range_without_RPBE": [0.6, 0.5, 0.4]}}, "backward": {"rev-vdW-DF2_zero_point_change_to_the_top_eV": 0.0, "rev-vdW-DF2_prefactor_over_the_top_at_300_°C_per_s": "3.4e+11", "log10_rate_constant_per_s": {"rev-vdW-DF2": [7.2, 8.0, 8.5], "r²SCAN+rVV10": [7.6, 8.3, 8.7], "optB88-vdW": [6.9, 7.7, 8.2], "RPBE": [4.8, 5.9, 6.8], "range": [2.8, 2.4, 1.9], "range_without_RPBE": [0.7, 0.6, 0.5]}}, "from_the_gas": {"about": "Of an ideal gas that is trapped at every collision, and then either leaves or takes this step, on 15 sites a nm².", "collisions_per_site_and_s_at_10_Pa": [7100.0, 6400.0, 5900.0], "log10_chance_per_collision": {"rev-vdW-DF2": [0.0, 0.0, 0.0], "r²SCAN+rVV10": [0.0, 0.0, 0.0], "optB88-vdW": [0.0, 0.0, 0.0], "RPBE": [-2.9, -3.6, -4.1], "range": [2.9, 3.6, 4.1], "range_without_RPBE": [0.0, 0.0, 0.0]}}}, "in_rev-vdW-DF2": {"apart": {"Al(N(CH3)2)2(CH3)*": "Al to 2 Al and 1 Ti; N to 1 Al (×2)", "Al(N(CH3)2)2*": "Al to 4 Al and 1 Ti; N to 1 Al (×2)", "CH3*": "C to 1 Al"}, "along_the_path": {"before": {"eV_against_the_top_on_the_structures_mesh": -0.42, "parting_Al1–C2_Å": 2.03, "bonded": "Al to 3 Al and 1 Ti; N to 1 Al (×2)"}, "top": {"eV_against_the_top_on_the_structures_mesh": 0.0, "parting_Al1–C2_Å": 3.68, "bonded": "Al to 4 Al and 1 Ti; C to 2 Al; N to 1 Al (×2)"}, "after": {"eV_against_the_top_on_the_structures_mesh": 0.0, "parting_Al1–C2_Å": 3.87, "bonded": "Al to 4 Al and 1 Ti; C to 2 Al; N to 1 Al (×2)"}}, "at_the_top": {"bonds_to_the_slab_Å": {"Al1–Ti(s)": [2.56], "Al1–Al(s)": [2.73, 2.73, 2.83, 2.84], "C2–Al(s)": [2.16, 2.44], "N10–Al(s)": [2.13], "N19–Al(s)": [2.13]}, "own_bonds_Å": {"Al1–N10": 1.96, "C6–N10": 1.48, "N10–C11": 1.48, "Al1–N19": 1.96, "C15–N19": 1.48, "N19–C20": 1.48}, "bader_charge_e": -1.63, "bader_charges_e": {"Al1": 0.98, "C2": -0.76, "C6": 0.3, "N10": -1.49, "C11": 0.29, "C15": 0.3, "N19": -1.49, "C20": 0.28}, "work_function_eV": {"clean": 4.29, "with_it": 3.39}, "d_band_centre_of_the_bonded_atoms_when_clean_eV": 1.13, "largest_move_of_a_slab_atom_Å": 0.22, "wavenumbers_cm-1": "58 88 90 99 114 132 140 151 183 191 196 211 233 241 259 262 287 293 343 347 364 392 417 499 528 532 606 884 886 1020 1021 1075 1076 1094 1096 1134 1135 1187 1203 1204 1352 1382 1383 1388 1408 1411 1417 1420 1435 1438 1440 1441 1451 1455 2800 2879 2882 2886 2890 2930 2932 2934 2942 2945 2964 2984 3001 3008 3018", "structure_Å": "Al1 0.00 0.00 1.23; C2 -2.43 -2.70 1.81; H3 -2.24 -3.78 2.02; H4 -3.49 -2.55 2.06; H5 -1.80 -2.20 2.57; C6 2.31 -0.27 3.02; H7 3.22 -0.87 3.22; H8 1.84 -0.02 3.99; H9 2.62 0.66 2.53; N10 1.38 -1.03 2.16; C11 0.99 -2.27 2.86; H12 1.89 -2.87 3.11; H13 0.45 -2.05 3.81; H14 0.35 -2.89 2.22; C15 -2.33 0.60 3.06; H16 -3.05 1.39 3.32; H17 -2.88 -0.21 2.58; H18 -1.88 0.22 4.00; N19 -1.30 1.14 2.15; C20 -0.70 2.34 2.78; H21 0.07 2.77 2.13; H22 -0.24 2.08 3.76; H23 -1.47 3.11 2.96; Ti(s) -0.03 -0.03 -1.33; Al(s) -2.11 -1.49 0.05; Al(s) 2.11 -1.40 0.20; Al(s) -2.10 1.42 0.20; Al(s) 2.06 1.43 -0.08; Al(s) -2.04 -4.20 -0.07"}}, "notes": ["No barrier was sought between the gas and its adsorbed state."], "doubts": ["Some of these results are doubtful; see the notes after them."], "notes_on_the_results": {"doubts": ["On a rigid slab the saddle has no imaginary mode, so its lowest one is left out of the rates."]}, "run_times": ["a search for a fragment's poses with the learned potential PET-MAD (107 atoms): 735 s on 16 vCPUs (AMD EPYC).", "a search for a step's saddles with the learned potential PET-MAD (107 atoms): 1,455 s on 16 vCPUs (Intel Xeon).", "rev-vdW-DF2 search for a saddle and its ends in our DFT code, with the learned potential PET-MAD choosing the steps (107 atoms): 826 s on 16 vCPUs (Intel Xeon).", "rev-vdW-DF2 relaxation of a slab in our DFT code (84 atoms): 24 s on 16 vCPUs (AMD EPYC).", "rev-vdW-DF2 single point on a slab in our DFT code, with a search for lower electronic states, 3 runs (84 to 107 atoms): 22 to 447 s each on 16 vCPUs (AMD EPYC, Intel Xeon).", "r²SCAN+rVV10 single point on a slab in our DFT code, with a search for lower electronic states, 2 runs (84 to 107 atoms): 85 to 135 s each on 16 vCPUs (AMD EPYC).", "optB88-vdW single point on a slab in our DFT code, with a search for lower electronic states, 2 runs (84 to 107 atoms): 35 to 128 s each on 16 vCPUs (AMD EPYC).", "RPBE single point on a slab in our DFT code, with a search for lower electronic states, 2 runs (84 to 107 atoms): 26 to 97 s each on 16 vCPUs (AMD EPYC, Intel Xeon).", "searches for saddles and their ends with a learned potential, and not DFT (107 atoms): 48 s on one shared H100.", "rev-vdW-DF2 force constants of an adsorbate by finite differences in our DFT code, 4 runs (107 atoms): 422 to 803 s each on 16 vCPUs (AMD EPYC, Intel Xeon)."]}